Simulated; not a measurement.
{"formula": "NaInGeSe4", "space_group": "I-4", "property": "orbital make-up of the electronic states", "method": {"name": "r²SCAN+rVV10, with Löwdin's projections of the states", "program": "our DFT code", "known_error": "In our tests on 61 crystals, our DFT code and VASP agreed within 0.05 eV on a centre and 1 point on a share nine times in ten, but another choice of orbitals often changes a share by 10 to 60% of itself, and typically moves a centre by 0.1 eV, or by 0.3 for an early metal's d and 0.7 for a metal's p."}, "notes": ["Our DFT code projects the states on free atoms' orbitals, made orthogonal by Löwdin's method, and our own script averages over energy, so counts and shares are approximate.", "A shell's centre is the mean energy of the middle 80% of its filled states, over all its element's atoms, and its marks are the means around their 10% and 90% points. Its count includes its share of the bonds, so a formally empty shell has one too.", "Energies are from the valence-band top, and states are counted down to −17 eV. A shell may have gaps between its marks, so its centre is a mean and needn't be a level. Weight in a distant band can pull a mark far out, and the centre too.", "The shares of the highest filled and the lowest empty state are means over any states that are degenerate with them. Those within 0.3 eV can differ, since a flatter band nearby can outweigh that state.", "The rest of the states lies in shells that aren't named, such as most elements' outer s, or in no orbital, as between the atoms. Most metals' empty p shells aren't projected on, so their neighbours' counts and shares take in part of that weight.", "These states are calculated without spin–orbit coupling, which would split In 5p and Se 4p.", "The remaining notes are on the crystal's structure and ground state.", "The gap in r²SCAN+rVV10 is typically 20 to 30% too narrow, by our tests."], "structure": {"cell": {"a": 6.49, "c": 9.147}, "sites": [["Na", "2a", 0, 0, 0], ["In", "2c", 0, 0.5, 0.25], ["Ge", "2b", 0, 0, 0.5], ["Se", "8g", 0.2025, 0.2245, 0.6429]], "relaxed_in": "r²SCAN+rVV10", "starting_structure": "a calculated one, made by putting other elements into a structure from the Materials Project or the Crystallography Open Database and relaxing it with the learned potential PET-OMat"}, "values": {"filled_shells": {"In 5s": {"electrons_per_atom": 1.0, "centre_eV": -5.47, "lower_mark_eV": -11.7, "upper_mark_eV": -3.1}, "In 5p": {"electrons_per_atom": 1.6, "centre_eV": null, "lower_mark_eV": null, "upper_mark_eV": -1.0}, "Ge 4s": {"electrons_per_atom": 1.3, "centre_eV": -9.03, "lower_mark_eV": -13.4, "upper_mark_eV": -6.6}, "Ge 4p": {"electrons_per_atom": 2.3, "centre_eV": null, "lower_mark_eV": null, "upper_mark_eV": -1.8}, "Se 4p": {"electrons_per_atom": 4.5, "centre_eV": -1.68, "lower_mark_eV": -4.6, "upper_mark_eV": -0.2}}, "shares_within_0.3_eV_of_the_valence_band_top_percent": {"Se 4p": 95, "In 5p": 1, "Ge 4p": 1, "the rest": 3}, "shares_within_0.3_eV_of_the_conduction_band_bottom_percent": {"Se 4p": 46, "Ge 4s": 23, "In 5p": 9, "In 5s": 8, "the rest": 14}, "shares_of_the_highest_filled_state_percent": {"Se 4p": 95, "In 5p": 2, "Ge 4p": 1, "the rest": 3}, "shares_of_the_lowest_empty_state_percent": {"Se 4p": 36, "In 5s": 23, "Ge 4s": 7, "the rest": 34}}, "ground_state": {"method": "r²SCAN+rVV10", "program": "our DFT code", "energy_above_hull_meV_per_atom": 14, "magnetic_order": "none"}, "notes_on_the_results": {"notes": ["Part of In 5p lies far down, among the s bands, which pull its lower mark down to −12.5 eV, and can pull its centre too, which comes out at −4.60 eV, so neither is given as a value.", "Part of Ge 4p lies far down, among the s bands, which pull its lower mark down to −12.1 eV, and can pull its centre too, which comes out at −5.03 eV, so neither is given as a value."]}, "run_times": {"this_property": ["Our DFT code, r²SCAN+rVV10 single point with density of states (7 atoms, 6×6×6 k-mesh, 12×12×12 k-mesh for the density of states): 50 s on 16 vCPUs (Intel Xeon)."]}}